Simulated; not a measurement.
{"formula": "Cu2ZnSiTe2Se2", "space_group": "Fmm2", "property": "spin–orbit splittings at the band edges", "method": {"name": "r²SCAN with spin–orbit coupling", "program": "dft", "known_error": "In our tests on 11 semiconductors with no atom heavier than tellurium, r²SCAN's split-off energies were typically 5% under the measured ones (in Carrier and Wei, arXiv:cond-mat/0403409), while its gaps are usually too narrow, and its spin splittings have had only one test against measurement (Sakano et al., arXiv:1205.3005)."}, "notes": ["The bands, and so the gap, were made self-consistent with spin–orbit coupling, with no atom moved.", "Coordinates of k are in the reciprocal axes of the conventional cell.", "The remaining notes are on the crystal's structure and ground state.", "The ground state's two gaps alone don't show whether spin–orbit coupling has inverted the bands.", "r²SCAN puts Cu's and Ag's filled d levels too high, so such a compound's gap is typically 0.6 to 1.1 eV too narrow, and can close."], "caution": "Some of these results are doubtful; see the notes after them.", "values": {"r²SCAN_gap_without_the_coupling_eV": 0.35, "r²SCAN_gap_with_the_coupling_eV": 0.3, "valence_top_at": "near k = (0, 0.02, 0)", "conduction_bottom_at": "near k = (1, 0.02, 0)", "valence_spin_splitting_meV": 11, "valence_spin_splitting_coefficient_α_eV_Å": 0.44, "conduction_spin_splitting_meV": 13, "conduction_spin_splitting_coefficient_α_eV_Å": 0.4}, "structure": {"cell": {"a": 8.094, "b": 8.215, "c": 11.456}, "sites": [["Cu", "8b", 0.25, 0.25, 0], ["Zn", "4a", 0, 0, 0.2297], ["Si", "4a", 0, 0, 0.7298], ["Te", "8c", 0, 0.2421, 0.8653], ["Se", "8d", 0.2351, 0, 0.6103]], "relaxed_in": "r²SCAN", "starting_structure": "a calculated one from the Open Quantum Materials Database"}, "ground_state": {"method": "r²SCAN", "program": "dft", "energy_above_hull_meV_per_atom": 48, "magnetic_order": "none"}, "notes_on_the_results": {"notes": ["In so narrow a gap the coupling may have inverted the bands, which this calculation doesn't check.", "r²SCAN's gap with the coupling, 0.30 eV, is well under HSE06's with spin–orbit coupling, 0.83, which can make the spin splittings many times too large.", "Without the coupling, the valence edge at Γ has three levels within 380 meV. With it, the second pair of levels there lies 261 meV lower than the first, and the third 532 meV lower. The closest fit to one threefold level has a split-off energy of 304 meV. That doesn't count as a value, since levels so far apart may be unrelated, and fit by chance.", "Without the coupling, the conduction edge isn't a threefold level that lies clear of the other bands, so it gets no split-off energy.", "Spins at the valence edge: the band's two branches lie 11 meV apart. The edge lies 0.016 Å⁻¹ from Γ, where time reversal makes them meet, and 3.3 meV higher than the band there. Near Γ they part by 2αk, with a linear coefficient α of 0.44 eV Å along [1 0 0], 0.35 along [0 1 0], and next to nothing at right angles to both. The spins circle round the point at right angles to k, in Rashba's pattern. Their component along any one axis makes up at most 67% of their squared length, with each direction of k weighted by its splitting squared. By the same measure, Rashba's pattern makes up 97%. But the spin–orbit field that splits the branches keeps less to one axis than the spins do, since they follow it more fully along some axes than along others. The field's share, which is the largest α² over the sum of α² along α's three principal axes, is 62%, and counts as the overall share.", "Spins at the conduction edge: the band's two branches lie 13 meV apart. The edge lies 0.016 Å⁻¹ from the zone-boundary point k = (1, 0, 0), where time reversal makes them meet, and 2.3 meV lower than the band there. Near that point they part by 2αk, with a linear coefficient α of 0.40 eV Å along [0 1 0], 0.11 along [1 0 0], and next to nothing at right angles to both. The spins keep mostly to one axis, along [1 0 0]. Their component along it makes up 93% of their squared length, with each direction of k weighted by its splitting squared. By the same measure, Rashba's pattern makes up 75%."]}, "run_times": {"this_property": ["r²SCAN+SOC single point with band energies (8 atoms, 75 k-points, with a search for the band edges over many further k-points): 31 s on 16 vCPUs (AMD EPYC)."]}}